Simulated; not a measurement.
{"formula": "YbRhO3", "space_group": "Cmcm", "property": "altermagnetism and spin splitting", "method": {"name": "r²SCAN", "program": "dft", "known_error": "Its classing of a given order agreed with a second analysis for all 137 antiferromagnets in our tests, so it is as sure as the calculated order and structure."}, "notes": ["These values belong to the calculated collinear order, which may well not be the real one, and another order would have others.", "In the calculated order, spins are parallel out to 3.94 Å, and opposed in all of the Yb–Yb pairs at 5.04 Å and in 1/3 at 5.97 Å. The real crystal's pattern can be another.", "The values leave out spin–orbit coupling.", "The remaining notes are on the crystal's structure and ground state.", "r²SCAN binds trivalent Yb too weakly, by about 0.6 eV for each Yb atom beyond its usual error, and divalent YbCl₂ by 0.4, in our tests against measurement. It also puts Yb's filled 4f levels too high, which narrows the gap of a compound of divalent Yb or closes it.", "r²SCAN can give a metal moments that are too large, or that the real one lacks, and can choose the wrong order."], "caution": "The crystal's structure or ground state is in some doubt; see the notes after the results.", "values": {"is_altermagnet": false, "largest_spin_moment_within_a_sphere_μB": 0.82}, "structure": {"cell": {"a": 3.166, "b": 9.566, "c": 7.209}, "sites": [["Yb", "4c", 0, 0.2492, 0.25], ["Rh", "4a", 0, 0, 0], ["O", "4c", 0, 0.9088, 0.25], ["O", "8f", 0, 0.3646, 0.5515]], "relaxed_in": "r²SCAN", "starting_structure": "a calculated one from the Open Quantum Materials Database"}, "ground_state": {"method": "r²SCAN", "program": "dft", "energy_above_hull_meV_per_atom": 23, "magnetic_order": "antiferromagnetic", "kind_of_order_is_decided_in_this_method": false}, "notes_on_the_results": {"notes": ["It isn't an altermagnet, since a translation takes one spin's atoms to the other's, which makes the two spins' bands the same at every k-point. None of the orders that were searched is one.", "The remaining notes are on the crystal's structure and ground state.", "The crystal lies 23 meV per atom above another structure of this formula, one built by analogy with a form of TmRhO₃, in space group Pnma.", "The magnetic order is undecided, since the states that were compared may fill their orbitals differently.", "With an open 4f shell on Yb, the crystal may really have a gap: in our tests r²SCAN left none in NaYbS₂, to which HSE06 gave 2.2 eV."]}}